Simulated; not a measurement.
{"formula": "Sm2Tl", "space_group": "Pmmn", "property": "optical response and colour of a metal", "method": {"name": "r²SCAN", "program": "our DFT code", "known_error": "In our tests on 21 metals, its reflectance near 633 nm missed the measured one by 4 percentage points in the median, but by 19 to 28 in copper, TiN and AuAl₂, and in an earlier test by 38 in VN."}, "notes": ["The spectrum is that of independent particles, without local fields or spin–orbit coupling. The free electrons' damping isn't calculated, but taken as 0.1 eV. The transitions between bands are smeared by 0.1 eV, and their lifetimes, which would smooth peaks and dips, are left out.", "A reflectance is a flat surface's at normal incidence, and the colour is that of its mirror reflection in daylight. They and ε are means over polarisations. The film is free-standing and has that mean ε, and the sunlight is AM1.5G. The sphere is far smaller than the wavelength, and a value for a range is a mean over photon energy. The dip is the lowest clear local minimum from 390 to 750 nm, and its place is only rough.", "These are the figures of the magnetic order that is given, and can change much with that order. The plasma energy and colour can be far off if the moments are false. The 4f electrons of Sm are held in the core, so every transition from or to them is missing.", "The lowest plasmon is taken as the first energy at which ε₁ rises through zero with an ε₂ under 2, or under 5 if that zero is sharp. The strongest peak of energy loss can lie far higher. Over 8 eV ε₁ often grazes zero, so the plasmon can be many eV wide, and another zero could have counted. Its energy hasn't been tested against measurement.", "The remaining notes are on the crystal's structure and ground state.", "Sm is calculated as trivalent, with its 4f electrons held in the core, so their moment and levels are left out. Its PAW file is pslibrary's, regenerated with an added f projector that was set by agreement with VASP.", "The ground state's values with spin–orbit coupling are our DFT code's without it, plus the changes that VASP finds in r²SCAN, since our DFT code can't add it with our PAW files that hold 4f electrons in the core.", "r²SCAN can give a metal moments that are too large, or that the real one lacks, and can choose the wrong order."], "caution": "The crystal's structure or ground state is in some doubt; see the notes after the results.", "values": {"unscreened_plasma_energy_of_free_electrons_eV": 1.96, "least_unscreened_plasma_energy_over_polarisations_eV": 1.86, "polarisation_of_plasmon_and_onset": "none, as they are those of the mean ε", "lowest_plasmon_eV": 11.7, "interband_onset_eV": null, "reflectance_percent": {"450 nm": 46, "550 nm": 50, "633 nm": 51, "650 nm": 51}, "permittivity_at_633_nm": {"ε1": 1.8, "ε2": 18}, "dip_in_reflectance": {"wavelength_nm": 420, "reflectance_percent": 43}, "interband_ε2": {"0.5 eV": 43, "0.75 eV": 41, "1 eV": 30, "1.25 eV": 27, "1.5 eV": 25, "2 eV": 18, "3 eV": 13, "5 eV": 6.0}, "colour_CIELAB": {"L*": 76, "a*": -1, "b*": 4, "C*": 4}, "sunlight_absorbed_by_an_opaque_piece_percent": 47, "daylight_through_a_10_nm_film_percent": 26, "width_of_hyperbolic_range_eV": 0.0, "absorption_of_a_small_sphere_in_water_um2_per_um3": {"400 to 700 nm": 16, "700 to 1350 nm": 5.2}, "mean_interband_ε2_from_800_to_2500_nm": 33}, "structure": {"origin_choice": 2, "cell": {"a": 5.53, "b": 6.84, "c": 9.436}, "sites": [["Sm", "2a", 0.25, 0.25, 0.0755], ["Sm", "2b", 0.25, 0.75, 0.4047], ["Sm", "4e", 0.25, 0.5156, 0.7395], ["Tl", "2a", 0.25, 0.25, 0.416], ["Tl", "2b", 0.25, 0.75, 0.0762]], "relaxed_in": "r²SCAN", "starting_structure": "a measured one from the Crystallography Open Database"}, "ground_state": {"method": "r²SCAN", "program": "our DFT code", "energy_above_hull_meV_per_atom": 3, "magnetic_order_without_4f_moments": "ferromagnetic", "kind_of_order_is_decided_in_this_method": false}, "notes_on_the_results": {"notes": ["The free electrons' plasma energy is 1.96 eV (2.1 along a, 2.0 along b and 1.9 along c). The mean ε₁ first rises through zero at 0.30 eV, but with an ε₂ of 71 that is too damped to count as a plasmon. The lowest zero that is sharp, or has little loss, is the plasmon at 11.70 eV.", "The mean ε₂ of the transitions between bands is already over 1 at 0.3 eV, the lowest energy that is looked at, so no onset is given. A clear window, in which it stays under 1 just above the plasmon, is looked for only where the plasmon lies under 5 eV.", "At 633 nm, by axis, ε is 3.1 + 19i along a, −0.72 + 17i along b and 3.2 + 19i along c.", "The absorption of a small sphere of it in water has no strong, clear peak between 0.5 and 5 eV, but rises to 89 μm² per μm³ by 5 eV. The sphere's plasmon needs ε₁ near −3.5 and a small ε₂.", "From 0.83 eV to 2.15 eV, ε₁ is negative for one polarisation and positive for another, and that is the widest of several such stretches. But to count as hyperbolic it has to be larger in size than ε₂ in both, and no such range is 0.05 eV wide. Within that stretch it comes nearest at 1.04 eV, where ε is 12 + 27i along a, −4.9 + 33i along b and 11 + 28i along c.", "The remaining notes are on the crystal's structure and ground state.", "The crystal's relaxation began in space group P6_3/mmc with 6 atoms in the primitive cell, and didn't keep that symmetry.", "The magnetic order is undecided, since the lowest states are too close to rank with confidence."]}, "run_times": {"this_property": ["Our DFT code, r²SCAN single point with independent-particle optics (12 atoms, 240 k-points, 137 empty bands, spin-polarised): 80 min on 16 vCPUs (AMD EPYC)."]}}